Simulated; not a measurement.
{"formula": "CaMgF4", "space_group": "C2/c", "property": "relaxed structure and formation energy", "method": {"name": "r²SCAN", "program": "dft", "known_error": "On oxides and halides in our tests, it missed measured formation enthalpies by 0.07 eV per atom and volumes by 1% on average. Its competing phases and elements may have used any of our builds. Put on one zero, their energies agreed within 0.13 meV per atom in nine of ten, but about one magnetic run in fifty ended in another state."}, "notes": ["A learned potential took the relaxation's first steps, and DFT finished it. No distortion of lower symmetry was looked for, except any that an order of spins or orbitals brings, so the crystal may be unstable against one.", "The hull is built from a list of measured and predicted phases of these elements, in the same method. Most of those were relaxed by a learned potential and then loosely by DFT, which in a few left the potential's cell as it was.", "A label such as F1 counts that element's sites, in the structure's order.", "The formation energy is relative to fcc Ca, hcp Mg and F₂ molecules.", "The gap of a halide in r²SCAN is typically 25 to 35% too narrow, by our tests."], "structure": {"cell": {"a": 6.907, "b": 10.84, "c": 5.081, "beta": 129.5}, "sites": [["Ca", "4e", 0, 0.1375, 0.25], ["Mg", "4e", 0, 0.5882, 0.25], ["F", "8f", 0.1494, 0.2907, 0.6493], ["F", "8f", 0.238, 0.4711, 0.2339]], "relaxed_in": "r²SCAN", "before_relaxation": {"source": "a calculated one from the Alexandria database", "space_group": "C2/c", "cell": {"a": 7.026, "b": 11.031, "c": 5.144, "beta": 129.77}, "sites": [["Ca", "4e", 0, 0.1383, 0.25], ["Mg", "4e", 0, 0.5886, 0.25], ["F", "8f", 0.1513, 0.2913, 0.6513], ["F", "8f", 0.238, 0.4708, 0.2347]]}}, "values": {"formation_energy_eV_per_atom": -4.004, "energy_above_hull_meV_per_atom": 36, "cohesive_energy_eV_per_atom": 5.22, "band_gap_eV": 7.9, "gap_is_direct": false, "least_direct_gap_eV": 7.94, "density_g_per_cm3": 3.18, "volume_Å3_per_atom": 12.23, "magnetic_order": "none", "dimensions_of_bonding": 3, "is_polar": false, "nearest_neighbours_Å": {"Mg–F": 1.93, "Ca–F": 2.27}, "neighbours": {"Ca": "8 F at 2.27 to 2.52 Å", "Mg": "6 F (2 at 1.93, 2 at 2.00 and 2 at 2.12 Å)", "F1": "1 Mg at 1.93 Å and 2 Ca at 2.27 and 2.30 Å", "F2": "2 Mg at 2.00 and 2.12 Å (101° apart) and 2 Ca at 2.35 and 2.52 Å"}, "shortest_distances_of_other_pairs_Å": {"Mg–Mg": 3.18, "Ca–Mg": 3.49, "Ca–Ca": 3.63}, "lowest_mixture_of_other_formulas": [{"formula": "CaF2", "space_group": "Fm-3m", "share_of_atoms": 0.5, "formation_energy_eV_per_atom": -4.245, "structure_is_from": "the Materials Project"}, {"formula": "MgF2", "space_group": "P4_2/mnm", "share_of_atoms": 0.5, "formation_energy_eV_per_atom": -3.835, "structure_is_from": "the Materials Project"}], "energy_above_that_mixture_meV_per_atom": 36}, "notes_on_the_results": {"notes": ["Through its 8 F, Ca shares edges with 4 Ca and 4 Mg, and corners with 4 Mg. Through its 6 F, Mg shares edges with 4 Ca and 2 Mg, and corners with 4 Ca.", "Learned potentials relaxed some other structures of this formula and put them higher, and DFT didn't calculate them, so one may still be lower. The nearest are in space groups I4_1/a and Cmc2_1, and are estimated to lie about 20 and 20 meV per atom higher.", "The relaxed crystal is itself among the listed phases, one from Alexandria.", "No moments survive from a start with parallel spins.", "The band gap is indirect, from the zone-boundary point k = (0, 1, 0) to Γ. The least direct gap lies at Γ. Here k is in the reciprocal axes of the conventional cell."]}, "run_times": {"relaxation_and_ground_state": ["The learned potential PET-MAD, first guess at the structure, which DFT may not use (12 atoms): 15 s on 4 vCPUs (Intel Xeon).", "r²SCAN single point, 2 runs (12 atoms): 9 s (75 k-points, spin-polarised) and 12 s (288 k-points) on 4 vCPUs (Intel Xeon 6975P-C).", "r²SCAN relaxation (12 atoms, 75 k-points, 4 steps): 26 s on 4 vCPUs (AMD EPYC 7R43).", "r²SCAN single point with band energies, 2 runs (12 atoms, 75 k-points): 9 s (bands at 129 k-points) and 11 s (bands at 10 k-points) on 4 vCPUs.", "Together these used 5.5 vCPU-minutes."]}}